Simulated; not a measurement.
{"formula": "KAgNpBr6", "space_group": "P-31c", "property": "Bader charges", "method": {"name": "r²SCAN+U (U = 1 eV on Np), with Bader's analysis of the density", "program": "our DFT code", "known_error": "In our tests on over 100 crystals, our DFT code's and VASP's mean charges of an element differed by 0.01 e in the median, and by about 0.3 e at most, in perchlorates, where our DFT code's match a calculation with all the electrons."}, "notes": ["A Bader charge is not an oxidation state: in a salt it's usually smaller, and in an alloy it also counts how the atoms share the space.", "Our own script averages the atoms' charges, and gives any maximum of the density on a bond between two like atoms of a non-metal or metalloid to those atoms.", "The values leave out spin–orbit coupling.", "The remaining notes are on the crystal's structure and ground state.", "The ground state's moments on neptunium are the spins alone, without the orbital moments that spin–orbit coupling brings. The real moments on neptunium, and their order, may be quite different, or they may vanish.", "r²SCAN+U can choose the wrong magnetic order, or give one to a crystal that really has none."], "caution": "The crystal's structure or ground state is in some doubt; see the notes after the results.", "values": {"mean_charges_e": {"K": 0.87, "Ag": 0.56, "Np": 2.2, "Br": -0.6}, "mean_basin_volumes_Å3": {"K": 23.0, "Ag": 20.5, "Np": 19.6, "Br": 41.6}}, "structure": {"cell": {"a": 7.223, "c": 14.547}, "sites": [["K", "2b", 0, 0, 0], ["Ag", "2c", "1/3", "2/3", 0.25], ["Np", "2d", "2/3", "1/3", 0.25], ["Br", "12i", 0.0113, 0.3647, 0.6382]], "relaxed_in": "r²SCAN+U (U = 1 eV on Np)", "starting_structure": "a calculated one from the Alexandria database"}, "ground_state": {"method": "r²SCAN+U", "program": "our DFT code", "energy_above_hull_meV_per_atom": 11, "magnetic_order": "ferromagnetic", "kind_of_order_is_decided_in_this_method": false}, "notes_on_the_results": {"notes": ["The basins leave out 5% of the cell, where the density is under 0.001 electrons per bohr³.", "The remaining notes are on the crystal's structure and ground state.", "The magnetic order is undecided, since the lowest states are too close to rank with confidence. The spins lie 7.2 Å or more apart and hardly couple, so they would be paramagnetic at all but the lowest temperatures.", "The gap depends on the order: in r²SCAN+U and on the same k-points, another state, with opposed spins and no net moment, has a gap that is 0.05 eV wider."]}, "run_times": {"this_property": ["Our DFT code, r²SCAN+U single point with Bader charges (18 atoms, 75 k-points, spin-polarised): 41 s on 16 vCPUs (Intel Xeon)."]}}